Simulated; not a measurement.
{"formula": "VMnFeGa", "space_group": "F-43m", "property": "magnetic ground state among collinear orders", "method": {"name": "r²SCAN", "program": "dft", "known_error": "On metals of V to Ni other than oxides and halides in our tests, it told rightly whether a magnet has a net moment or is an antiferromagnet in 82 of 96, made strong magnets' net moments 14% too large on average, and gave moments to 13 of 22 that have no magnetic order. Its competing phases and elements may have used any of our builds. Put on one zero, their energies agreed within 0.13 meV per atom in nine of ten, but about one magnetic run in fifty ended in another state."}, "notes": ["The moments are spins alone, and a site's is that within a sphere whose radius is about 0.4 of its atom's shortest bond.", "Moments that are too large can reverse the polarisation's sign, as they do in iron.", "r²SCAN puts the magnetic metals Cr, Fe and Co too low in energy beside many of their compounds, so one that has been made can seem unstable, most of all where that element is among its competing phases.", "In our tests r²SCAN made most magnetic metals' net moments too large, a few by over half. A weak moment can be several times too large, and even a large one may not be real."], "caution": "Some of these results are doubtful; see the notes after them.", "values": {"magnetic_order": "ferrimagnetic", "kind_of_order_is_decided_in_this_method": true, "net_moment_μB_per_formula_unit": 4.36, "magnetisation_T": 0.96, "site_moments_μB": {"V": -1.59, "Mn": 3.43, "Fe": 2.78}, "spin_polarisation_at_fermi_level_percent": -26, "list_of_orders": [{"order": "the ground state's order (spins opposed in all of the Mn–V pairs at 2.59 Å, all of the Fe–V pairs at 2.59 Å and none of the Fe–Mn pairs at 2.99 Å)", "energy_meV_per_magnetic_atom": 0}, {"order": "spins opposed in 3/4 of the Mn–V pairs at 2.59 Å, 3/4 of the Fe–V pairs at 2.59 Å and half of the Fe–Mn pairs at 2.99 Å (0.8 μB on V)", "energy_meV_per_magnetic_atom": 127}, {"order": "spins opposed in 1/3 of the Fe–Mn pairs at 2.99 Å (no moment on V)", "energy_meV_per_magnetic_atom": 142}, {"order": "Mn opposed to V (spins opposed in all of the Mn–V pairs at 2.59 Å, none of the Fe–V pairs at 2.59 Å and all of the Fe–Mn pairs at 2.99 Å) (0.4 μB on Fe)", "energy_meV_per_magnetic_atom": 186}, {"order": "Mn opposed to V (spins opposed in all of the Mn–V pairs at 2.59 Å, none of the Fe–V pairs at 2.59 Å and all of the Fe–Mn pairs at 2.99 Å) (0.5 μB on Fe)", "energy_meV_per_magnetic_atom": 186}]}, "measured": ["Measured on FeMnVGa (alloy, disordered L2_1-type Heusler, Fe/Mn mixed 50:50, Fm-3m): ordered moment 0.81 μB (for Mn, 3 K, powder neutron diffraction).", "Measured on FeMnVGa (alloy, disordered L2_1-type Heusler, Fe/Mn mixed 50:50, Fm-3m): saturation moment per atom 0.23 μB (5 K, isothermal magnetization)."], "structure": {"cell": {"a": 5.971}, "sites": [["V", "4a", 0, 0, 0], ["Mn", "4c", 0.25, 0.25, 0.25], ["Fe", "4d", 0.75, 0.75, 0.75], ["Ga", "4b", 0.5, 0.5, 0.5]], "relaxed_in": "r²SCAN", "starting_structure": "a calculated one from the Open Quantum Materials Database"}, "ground_state": {"method": "r²SCAN", "program": "dft", "energy_above_hull_meV_per_atom": 49}, "notes_on_the_results": {"notes": ["By their coarse meshes of k-points, the list's energies can be several meV off.", "The polarisation is averaged over about 0.1 eV, and is negative since it favours the minority spin.", "Spins are opposed in all of the Fe–V pairs at 2.59 Å and in all of the Mn–V pairs at 2.59 Å.", "This is the lowest state found from nine collinear starts. The list's distances and energies, per V or Mn or Fe atom, are from rougher runs with fewer k-points, on the structure relaxed from parallel spins. Some spins of a parallel start turned over by themselves, so there is no relaxed parallel state to compare with. The list leaves out further states, from +170 up."]}}